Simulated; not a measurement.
{"formula": "NbVSnC", "space_group": "P-3m1", "property": "relaxed structure and formation energy", "method": {"name": "r²SCAN", "program": "dft", "known_error": "On magnetic metals in our tests, it missed measured formation enthalpies by 0.08 eV per atom and volumes by 2% on average. Its competing phases and elements may have used any of our builds. Put on one zero, their energies agreed within 0.13 meV per atom in nine of ten, but about one magnetic run in fifty ended in another state."}, "notes": ["A learned potential took the relaxation's first steps, and DFT finished it. No distortion of lower symmetry was looked for, except any that an order of spins or orbitals brings, so the crystal may be unstable against one.", "The values with spin–orbit coupling rest on a further run, with no atom moved and the spins started along c. All the others leave it out.", "The hull is built from a list of measured and predicted phases of these elements, in the same method. Most of those were relaxed by a learned potential and then loosely by DFT, which in a few left the potential's cell as it was.", "In our tests the cohesive energies of 22 transition metals missed by 0.4 eV per atom on average, and a compound carries its elements' errors in proportion.", "The states at the Fermi level are averaged over about 0.1 eV.", "A label such as C1 counts that element's sites, in the structure's order.", "Our list of phases has no other structure of this formula, so none was compared.", "r²SCAN puts grey tin, the reference for Sn, about 0.1 eV per atom too far below white tin, the metal (against the real difference in Mehl et al., arXiv:2010.07168). So a metal's formation energy can be about 0.1 eV too high for each Sn atom, as our fit to measured intermetallics also finds, with a wide scatter. That changes its energy above the hull only where elemental Sn is a competing phase."], "caution": "Some of these results are doubtful; see the notes after them.", "structure": {"cell": {"a": 3.193, "c": 13.36}, "sites": [["Nb", "2d", "1/3", "2/3", 0.0877], ["V", "2d", "1/3", "2/3", 0.43], ["Sn", "2d", "1/3", "2/3", 0.7361], ["C", "1a", 0, 0, 0], ["C", "1b", 0, 0, 0.5]], "relaxed_in": "r²SCAN", "before_relaxation": {"source": "a calculated one, made by putting other elements into a structure from the Materials Project or the Crystallography Open Database and relaxing it with the learned potential PET-OMat", "space_group": "P-3m1", "cell": {"a": 3.203, "c": 13.419}, "sites": [["Nb", "2d", "1/3", "2/3", 0.0889], ["V", "2d", "1/3", "2/3", 0.4292], ["Sn", "2d", "1/3", "2/3", 0.7361], ["C", "1a", 0, 0, 0], ["C", "1b", 0, 0, 0.5]]}}, "values": {"formation_energy_eV_per_atom": -0.424, "energy_above_hull_meV_per_atom": 34, "cohesive_energy_eV_per_atom": 5.92, "band_gap_eV": 0.0, "states_at_fermi_level_per_eV_per_atom": 0.52, "unenhanced_sommerfeld_coefficient_mJ_per_K2_per_mol_of_atoms": 1.23, "density_g_per_cm3": 7.73, "volume_Å3_per_atom": 14.74, "magnetic_order": "antiferromagnetic", "kind_of_order_is_decided_in_this_method": false, "net_moment_μB_per_formula_unit": 0.0, "formation_energy_with_spin_orbit_eV_per_atom": -0.424, "band_gap_with_spin_orbit_eV": 0.0, "states_at_fermi_level_with_spin_orbit_per_eV_per_atom": 0.52, "dimensions_of_bonding": 3, "is_polar": false, "nearest_neighbours_Å": {"V–C": 2.07, "Nb–C": 2.18, "V–Sn": 2.88}, "neighbours": {"Nb": "3 C at 2.18 Å, 9 Nb (3 at 2.98 and 6 at 3.19 Å) and 3 Sn at 2.99 Å", "V": "3 C at 2.07 Å, 9 V (3 at 2.63 and 6 at 3.19 Å) and 3 Sn at 2.88 Å", "Sn": "3 V at 2.88 Å, 3 Nb at 2.99 Å and 6 Sn at 3.19 Å", "C1": "6 Nb at 2.18 Å [CNb₆ octahedron, angles 86 to 94°]", "C2": "6 V at 2.07 Å [CV₆ octahedron, angles 79 to 101°]"}, "lowest_mixture_of_other_formulas": [{"formula": "Nb2SnC", "space_group": "P6_3/mmc", "share_of_atoms": 0.5, "formation_energy_eV_per_atom": -0.486, "structure_is_from": "the Materials Project"}, {"formula": "V2C", "space_group": "Pnma", "share_of_atoms": 0.375, "formation_energy_eV_per_atom": -0.572, "structure_is_by_analogy": true}, {"formula": "Sn", "share_of_atoms": 0.125}], "energy_above_that_mixture_meV_per_atom": 34}, "notes_on_the_results": {"notes": ["Through its 3 C, Nb shares edges with 3 Nb, and corners with 9 Nb (Nb–C–Nb 94 to 180°). Through its 3 C, V shares edges with 3 V, and corners with 9 V (V–C–V 101 to 180°). That count leaves out Sn.", "The formation energy is relative to bcc Nb, bcc V, grey Sn and graphite.", "The V₂C in the mixture lies 9 meV per atom below a measured form, which is in space group Pbcn (COD 1533881).", "The magnetic order is undecided, since the lowest states are too close to rank with confidence. Only some starts reach its moments, and DFT often gives such a metal moments that the real one lacks, so this one's may not be real."]}, "run_times": {"relaxation_and_ground_state": ["r²SCAN single point, 11 runs: from 9 s (8 atoms, 288 k-points, light settings) to 25 s (16 atoms, 144 k-points, spin-polarised, light settings) on 4 vCPUs (AMD EPYC), summing to 2.8 min.", "r²SCAN single point, 5 runs (16 atoms, spin-polarised): from 9 s (486 k-points) to 15 s (144 k-points, light settings) on 16 vCPUs (AMD EPYC), summing to 62 s.", "r²SCAN relaxation, 5 runs (spin-polarised, 5 steps): from 11 s (8 atoms, 432 k-points) to 27 s (16 atoms, 486 k-points) on 16 vCPUs (AMD EPYC), summing to 74 s.", "r²SCAN single point with band energies (16 atoms, 486 k-points, bands at 102 k-points, spin-polarised): 27 s on 16 vCPUs (AMD EPYC).", "r²SCAN single point with density of states (16 atoms, 144 k-points, 1,152-point k-mesh for the density of states, spin-polarised): 19 s on 16 vCPUs (AMD EPYC).", "r²SCAN+SOC single point with density of states (16 atoms, 144 k-points, 1,152-point k-mesh for the density of states): 69 s on 16 vCPUs (AMD EPYC).", "Together these used 78 vCPU-minutes."]}}